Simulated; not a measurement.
{"formula": "Sc5Sb4S", "space_group": "I4/mmm", "property": "optical response and colour of a metal", "method": {"name": "r²SCAN", "program": "dft", "known_error": "In our tests on 21 metals, its reflectance near 633 nm missed the measured one by 4 percentage points in the median, but by 19 to 28 in copper, TiN and AuAl₂, and in an earlier test by 38 in VN."}, "notes": ["The spectrum is that of independent particles, without local fields or spin–orbit coupling. The free electrons' damping isn't calculated, but taken as 0.1 eV. The transitions between bands are smeared by 0.1 eV, and their lifetimes, which would smooth peaks and dips, are left out.", "A reflectance is a flat surface's at normal incidence, and the colour is that of its mirror reflection in daylight. They and ε are means over polarisations. The film is free-standing and has that mean ε, and the sunlight is AM1.5G. The sphere is far smaller than the wavelength, and a value for a range is a mean over photon energy.", "The lowest plasmon is taken as the first energy at which ε₁ rises through zero with an ε₂ under 2, or under 5 if that zero is sharp. The strongest peak of energy loss can lie far higher. Over 8 eV ε₁ often grazes zero, so the plasmon can be many eV wide, and another zero could have counted. Its energy hasn't been tested against measurement."], "values": {"unscreened_plasma_energy_of_free_electrons_eV": 2.75, "least_unscreened_plasma_energy_over_polarisations_eV": 1.97, "polarisation_of_plasmon_and_onset": "across c", "lowest_plasmon_eV": 16.09, "interband_onset_eV": null, "reflectance_percent": {"450 nm": 42, "550 nm": 42, "633 nm": 42, "650 nm": 41}, "permittivity_at_633_nm": {"ε1": 8.6, "ε2": 14}, "interband_ε2": {"0.5 eV": 25, "0.75 eV": 14, "1 eV": 13, "1.25 eV": 11, "1.5 eV": 12, "2 eV": 14, "3 eV": 12, "5 eV": 7.2}, "colour_CIELAB": {"L*": 71, "a*": 0, "b*": 1, "C*": 1}, "sunlight_absorbed_by_an_opaque_piece_percent": 57, "daylight_through_a_10_nm_film_percent": 31, "width_of_hyperbolic_range_eV": 0.0, "absorption_of_a_small_sphere_in_water_um2_per_um3": {"400 to 700 nm": 14, "700 to 1350 nm": 6.3}, "mean_interband_ε2_from_800_to_2500_nm": 13}, "structure": {"cell": {"a": 4.088, "c": 28.708}, "sites": [["Sc", "2a", 0, 0, 0], ["Sc", "4e", 0, 0, 0.2011], ["Sc", "4e", 0, 0, 0.4087], ["Sb", "4e", 0, 0, 0.0985], ["Sb", "4e", 0, 0, 0.3035], ["S", "2b", 0, 0, 0.5]], "relaxed_in": "r²SCAN", "starting_structure": "a calculated one from the Alexandria database"}, "ground_state": {"method": "r²SCAN", "program": "dft", "energy_above_hull_meV_per_atom": 52, "magnetic_order": "none"}, "notes_on_the_results": {"notes": ["The free electrons' plasma energy is 2.75 eV (3.1 across c and 2.0 along c). The plasmon is given for light polarised across c, where the crystal conducts best. That polarisation's ε₁ first rises through zero at 0.67 eV, but with an ε₂ of 14 that is too damped to count as a plasmon. The lowest zero that is sharp, or has little loss, is the plasmon at 16.09 eV.", "Up to 8 eV, the mean ε₂ of the transitions between bands has a local peak of 14 at 2.1 eV. For light polarised across c, the ε₂ of the transitions between bands is already over 1 at 0.3 eV, the lowest energy that is looked at, so no onset is given. A clear window, in which it stays under 1 just above the plasmon, is looked for only where the plasmon lies under 5 eV.", "The absorption of a small sphere of it in water has no strong, clear peak between 0.5 and 5 eV, but rises to 65 μm² per μm³ by 5 eV. The sphere's plasmon needs ε₁ near −3.5 and a small ε₂.", "From 4.64 eV to 4.93 eV, ε₁ is negative for one polarisation and positive for another, and that is the widest of several such stretches. But to count as hyperbolic it has to be larger in size than ε₂ in both, and no such range is 0.05 eV wide. Within that stretch it comes nearest at 4.76 eV, where ε is 0.30 + 7.8i across c and −1.9 + 8.5i along c."]}, "run_times": {"this_property": ["r²SCAN single point with independent-particle optics (10 atoms, 256 k-points, 92 empty bands): 29 min on 4 vCPUs (AMD EPYC)."]}}